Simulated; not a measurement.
{"formula": "NdPt2", "space_group": "Fd-3m", "property": "relaxed structure and ground state", "method": {"name": "r²SCANh", "program": "our DFT code", "in_general": "The crystal is relaxed with density functional theory in our DFT code, a plane-wave PAW code, using r²SCANh, a hybrid of r²SCAN with a tenth of exact exchange, with spin. DFT starts from a learned potential's guess (PET-MAD or PET-OMat) where that lies near the starting structure, and from the starting structure too where the guess goes far. A few collinear magnetic orders are tried wherever a moment survives, and the relaxation keeps the starting symmetry unless such an order lowers it. All this is at 0 K, for perfectly ordered crystals, without zero-point energy, spin–orbit coupling, a Hubbard U or long-range dispersion forces. Here r²SCAN relaxes each crystal first and searches its magnetic orders. r²SCANh then relaxes it again on a coarser k-mesh, and its energy is corrected to the usual mesh by the change that r²SCAN shows between the two. That leaves an error of about 2 meV per atom in an insulator, and up to 20 in a metal. Where both functionals give a crystal no moments and a gap of over 0.15 eV, and r²SCAN shows that the coarser mesh displaces its structure, that is corrected in the same way.", "caveats": ["Holding 4f in the core can leave false steps in formation energy against La and Lu, which keep it in the valence. We haven't measured them in r²SCANh. A frozen 4f shell overstates the lanthanides' contraction. In our r²SCAN tests against measured cells, insulators' volumes were typically 2% too large with Pr or Nd and 1 to 2% too small with Dy to Tm, against 0.5% too large with Y, La or Lu.", "Our PAW files hold the 4f electrons of Nd in the core, as those of a trivalent ion, so its 4f moments and levels are left out unless a method treats that shell by name."]}, "notes": ["Nd is calculated as trivalent, with its 4f electrons held in the core, so their moment and levels are left out. Its PAW file is pslibrary's, regenerated by Quantum ESPRESSO 7.5's atomic code with an added f projector that was set by agreement with VASP.", "Holding 4f in the core can leave false steps in formation energy against La and Lu, which keep it in the valence. We haven't measured them in r²SCANh. A frozen 4f shell overstates the lanthanides' contraction. In our r²SCAN tests against measured cells, insulators' volumes were typically 2% too large with Pr or Nd and 1 to 2% too small with Dy to Tm, against 0.5% too large with Y, La or Lu.", "r²SCANh began from r²SCAN's result, and ran on a coarser k-mesh. Its energy is corrected to the usual mesh by the change that r²SCAN shows between the two, which in a metal leaves it uncertain by 5 to 20 meV per atom."], "values": {"volume_Å3_per_atom": 19.31, "density_g_per_cm3": 15.32, "formation_energy_eV_per_atom": -1.198, "band_gap_eV": 0.0, "magnetic_order_without_4f_moments": "none"}, "structure": {"origin_choice": 2, "cell": {"a": 7.739}, "sites": [["Nd", "8a", 0.125, 0.125, 0.125], ["Pt", "16d", 0.5, 0.5, 0.5]], "relaxed_in": "r²SCANh", "starting_structure": "a measured one from the Crystallography Open Database", "before_relaxation": {"space_group": "Fd-3m", "origin_choice": 2, "cell": {"a": 7.694}, "sites": [["Nd", "8a", 0.125, 0.125, 0.125], ["Pt", "16d", 0.5, 0.5, 0.5]]}}, "measured": ["Measured at an unlisted temperature: a = 7.694 Å (Compton and Matthias, Acta Crystallographica 12, 651, 1959; COD 2310887). The relaxed volume is 1.8% larger."], "notes_on_the_results": {"notes": ["Relaxed NdPt₂: space group Fd-3m, 6 atoms in the primitive cell, 19.31 Å³ per atom, 15.32 g/cm³", "Neighbours: Nd has 12 Pt at 3.21 Å and 4 Nd at 3.35 Å. Pt has 6 Pt at 2.74 Å and 6 Nd at 3.21 Å [icosahedron].", "Formation energy: −1.198 eV per atom, from double hcp Nd (space group P6_3/mmc) and fcc Pt (space group Fm-3m, ferromagnetic in the lowest state that our search found in r²SCANh, unlike the real metal).", "Magnetism: no moments. Nd's 4f moment is left out, since its 4f electrons are held in the core. No lower state with moments came from a search in r²SCAN, or from a start with high spins in r²SCANh.", "r²SCAN had relaxed the crystal to 19.45 Å³ per atom.", "Band gap (r²SCANh): none, so it is a metal."]}, "run_times": {"this_calculation": ["The learned potential PET-OMat, first guess at the structure, which DFT may not use (6 atoms): 8 s on 4 vCPUs (Intel Xeon).", "Our DFT code, r²SCAN single point, 7 runs (6 atoms): from 4 s (5×5×5 k-mesh) to 6 s (9×9×9 k-mesh) on 4 vCPUs (AMD EPYC), summing to 37 s.", "Our DFT code, r²SCAN relaxation (6 atoms, 7×7×7 k-mesh, 4 steps): 7 s on 4 vCPUs (AMD EPYC).", "Our DFT code, r²SCANh single point, 3 runs (6 atoms, 5×5×5 k-mesh): from 20 s to 82 s (spin-polarised) on 16 vCPUs, summing to 2.3 min.", "Our DFT code, r²SCANh relaxation (6 atoms, 5×5×5 k-mesh, 4 steps): 1.9 min on 16 vCPUs (Intel Xeon).", "Together these used 70 vCPU-minutes."]}}